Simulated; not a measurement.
{"step": "Rh(CH2CHCHCH2)(Cp)* + O* → Rh(Cp)* + CH2CHCHCH2O*", "covered_by": "O*, 16 in the cell, or 10.2 a nm²", "abbreviations": {"Cp": "cyclopentadienyl, C5H5"}, "face": "Rh(111)", "about": "Part of a network of reactions for the thermal atomic layer deposition of Rh on itself. The slab was cut from the crystal at rev-vdW-DF2's lattice (a = 3.811 Å), and is 6.6 Å thick, with its lowest 50% of atoms held. In rev-vdW-DF2's tests of this slab with Cl, CO and an adatom, a finer k-mesh than the energies' moved an energy of adsorption by up to 0.01 eV (0.6%), a wider cell (where the site was the same) by 0.04 eV (2.1%), and more held layers by 0.06 eV (3.0%), where the percentages are of those energies' mean size. The clean slab has no moment in rev-vdW-DF2, but r²SCAN+rVV10 has a magnetic state that is 3 meV an atom lower, which isn't used.", "method": "Plane-wave PAW DFT in our DFT code. rev-vdW-DF2 made the structures and vibrations, from starts that learned potentials proposed, and r²SCAN+rVV10, optB88-vdW and RPBE are single points on those structures. optB88-vdW is close kin to rev-vdW-DF2, so their agreement shows little. RPBE has no dispersion, so it binds large fragments too weakly, to the slab and to each other. A star marks what is adsorbed. Energies are electronic, with no zero-point energy unless they say so. PET-MAD ran with D3 dispersion. The slab is Rh100, with its lowest 50 atoms held, in a cell of 1.57 nm² by 27.5 Å, with a dipole correction. Its k-mesh is 2×2 shifted for structures and 3×3 for energies, which are extrapolated from a Gaussian smearing of 0.2 eV. Each energy had a search for lower electronic states. rev-vdW-DF2's also tested for a magnet, and the other methods have spin only where it found one. In a bond or a structure the slab's atoms are marked (s) and the layer's (l), and z is from the slab's highest atom under the layer alone. Atoms count as bonded within 1.22 times the sum of their covalent radii plus 0.1 Å, and hollows of different stacking aren't told apart. Wavenumbers are with the slab held still, so by the reduced mass the stretch of a bond to one of its atoms is too low, by up to about half where that atom is much the lighter. The layer is held still too, so the stretch of a heavy atom's bond to one of its light atoms can be several times too low. The layer's copies are spectators, and whatever the equation names is added to them. Every structure has that same count, which stay whole on the slab but are arranged anew, and its energy is taken against the layer alone, as its own search arranged it, which needn't be the lowest way. What is added can squeeze the spectators into the rest of a small cell, which can cost more than on a wide face at this coverage. Only a metal atom that is added, bare or in a complex, may bond to spectators, and not if one of its ligands is their like. Any other bond to one counts as another species, and so as another step. Whether such a layer would form, or last at a process's temperature, isn't tested here. Each reactant and product is at its lowest found, in a cell of its own with the whole layer. But Rh(CH2CHCHCH2)(Cp)* was sought by landing the free molecule, so a lower form may lie behind a barrier. A path may pass through such a form, and the values still count from the given one.", "the_layer_alone_in_rev-vdW-DF2": {"copies_by_their_bonds": {"O to 3 Rh": 16}}, "search": "The learned potential PET-MAD began 64 scans, tried tops in 96 further arrangements of the spectators, and refined the lowest. DFT tried 4 of its lowest paths, and a lower one may exist. Moves between sites, of the spectators too, are taken to be faster than the step.", "known_errors": ["Against 15 barriers of small molecules on Ru, Rh, Ir and NiAl, derived from measurements (three are those of functionals that match molecular beams, one of them RPBE), the mean absolute error was 0.41 eV (46% of the mean size) in rev-vdW-DF2, 0.50 (55%) in r²SCAN+rVV10, 0.35 (39%) in optB88-vdW and 0.16 (18%) in RPBE. On average rev-vdW-DF2 put the 7 from the gas 0.56 eV (77%) too low, the 5 splittings on the surface 0.29 eV (31%) too low and the 3 recombinations 0.28 eV (22%) too high. In rev-vdW-DF2, 29 differences between them of over 0.2 eV (0.87 on average) were 58% off, and 86% had the right sign. So rev-vdW-DF2 missed our pass mark (0.2 eV and 25%, with differences under 50% off and 85% right in sign). RPBE met it. Trends between faces are barely tested. No measured case had a halogen, a precursor or a large ligand, or was on Mo or a silicide.", "In all 26 whole reactions that were checked against tabulated enthalpies (of metal halides, carbonyls and RuO₄), all four methods put the way from the gaseous precursor to the film too far uphill, by a mean 1.6 to 1.9 eV a molecule (47% to 57% of the mean size). Their spread doesn't show this error, and how it's shared among the steps is unknown.", "That check is of clean faces. Among spectators only two values were checked, water's binding among O on Ru and CO's barrier to burning among O on Rh (with 0.44 of a layer, against the measured 0.5), and the mean absolute error was 0.18 eV (20% of the mean size) in rev-vdW-DF2, 0.33 (37%) in r²SCAN+rVV10, 0.18 (21%) in optB88-vdW and 0.27 (30%) in RPBE. These are too few for a pass.", "A lower arrangement may exist. A fragment that is no step's reactant has seldom had such a start.", "Of 161 random states and tops on covered faces, a search twice as long from another seed found one lower by over 0.1 eV for 29 (18%), by 1.12 eV at most, and only a higher one for 25. It found one for 1 of the 2 that had none.", "In 14 random cases with no spin in the narrower cells, VASP's r²SCAN+rVV10 gave the saddles' heights over their two ends within 0.008 eV of this program's on average (1.0% of their mean size), and 0.04 eV at worst."], "outcome": "On the lowest proposed path DFT couldn't converge this step's saddle, so the barrier is only an estimate, which may be too high or too low. The top is no stationary point: DFT relaxed it with its reacting coordinates held where PET-MAD's path was highest, and with springs on any other bond within the adsorbate that was about to part. Its distances from the slab were held too, as a first relaxation slid away from that point or was otherwise unsound. ", "top_above_the_reactants_eV": {"clean": {"r²SCAN+rVV10": 2.27, "optB88-vdW": 2.19, "RPBE": 2.58}}, "in_rev-vdW-DF2": {"apart": {"Rh(CH2CHCHCH2)(Cp)*": "Rh to 3 Rh; C to 1 Rh (×5); Rh to a spectator's O", "O*": "O to 3 Rh"}, "at_the_top": {"bonds_to_the_slab_Å": {"O22–Rh(s)": [1.98, 1.99, 1.99]}, "own_bonds_Å": {"Rh1–C5": 2.3, "C2–C5": 1.35, "Rh1–C7": 2.06, "C5–C7": 1.44, "Rh1–C9": 2.2, "C7–C9": 1.41, "Rh1–C12": 2.24, "Rh1–C14": 2.26, "C12–C14": 1.43, "Rh1–C16": 2.23, "C14–C16": 1.42, "Rh1–C18": 2.14, "C16–C18": 1.44, "Rh1–C20": 2.19, "C12–C20": 1.43, "C18–C20": 1.44}, "bader_charge_e": -0.07, "bader_charges_e": {"Rh1": 0.49, "C2": -0.08, "C5": -0.04, "C7": -0.08, "C9": -0.07, "C12": -0.09, "C14": -0.08, "C16": -0.06, "C18": -0.07, "C20": -0.07, "O22": -0.72}, "work_function_eV": {"the_layer_alone": 6.56, "with_it": 4.86}, "wavenumbers_cm-1": "107i 52i 25 36 52 67 73 89 104 165 289 307 316 333 369 377 399 433 491 521 540 564 591 645 730 791 803 808 810 852 865 879 890 904 926 932 947 993 1005 1041 1043 1055 1063 1107 1198 1251 1273 1331 1343 1375 1403 1410 1431 1481 1595 2990 3037 3069 3075 3116 3134 3140 3147 3151 3153 3160", "to_the_nearest_spectators_Å": ["H17–O(l) 2.17", "H19–O(l) 2.42", "H8–O(l) 2.54"]}}, "notes": ["Some of the clean face's values are from a cell of another width.", "The two faces' tops are bound in unlike ways, so their difference includes a change of path.", "Where a top lies below the reactants or the products, the barrier is only the rise to the higher of those."], "doubts": ["Some of these results are doubtful; see the notes after them."], "notes_on_the_results": {"doubts": ["Rh(CH2CHCHCH2)(Cp)* has a ring that lies on the surface, and holds its Rh by only one carbon, so it's well on the way to splitting.", "Rh(CH2CHCHCH2)(Cp)* on the clean face has a ring that lies on the slab, and holds its Rh by only one carbon, so it's well on the way to splitting.", "In rev-vdW-DF2 2 of 5 starts of Rh(CH2CHCHCH2)(Cp)* on the clean face didn't stay as they were. The lowest of those became Rh(CH2CHCHCH2)* + (Cp)*, 0.44 eV below the given state, which may be short-lived."]}, "run_times": ["a search for a fragment's layers with the learned potential PET-MAD (133 atoms): 1,316 s on 16 vCPUs (AMD EPYC).", "anneals by molecular dynamics, and relaxations with a learned potential, and not DFT (116 atoms): 147 s on one shared H100.", "relaxations with a learned potential, and not DFT (116 atoms): 1 s on one shared H100.", "rev-vdW-DF2 relaxation of a slab in our DFT code, 4 runs (116 atoms): 80 to 96 s each on 16 vCPUs (AMD EPYC).", "rev-vdW-DF2 single point on a slab in our DFT code, with a search for lower electronic states, 3 runs (116 atoms): 58 to 1,114 s each on 16 vCPUs (AMD EPYC).", "a search for a fragment's poses with the learned potential PET-MAD (121 atoms): 1,165 s on 16 vCPUs (AMD EPYC).", "a search for a step's saddles with the learned potential PET-MAD, 2 runs (122 to 138 atoms): 6,903 to 10,530 s each on 16 vCPUs (AMD EPYC, Intel Xeon).", "a search for a fragment's poses among spectators with the learned potential PET-MAD (137 atoms): 1,156 s on 16 vCPUs (AMD EPYC).", "rev-vdW-DF2 search for a saddle and its ends in our DFT code, with the learned potential PET-MAD choosing the steps (138 atoms): 37,884 s on 16 vCPUs (Intel Xeon).", "r²SCAN+rVV10 single point on a slab in our DFT code, with a search for lower electronic states, 2 runs (116 to 138 atoms): 560 to 687 s each on 16 vCPUs (AMD EPYC, Intel Xeon).", "optB88-vdW single point on a slab in our DFT code, with a search for lower electronic states, 2 runs (116 to 138 atoms): 154 to 259 s each on 16 vCPUs (AMD EPYC, Intel Xeon).", "RPBE single point on a slab in our DFT code, with a search for lower electronic states, 2 runs (116 to 138 atoms): 140 to 150 s each on 16 vCPUs (AMD EPYC, Intel Xeon).", "rev-vdW-DF2 relaxation of a held top in our DFT code, with the learned potential PET-MAD choosing the steps (138 atoms): 3,650 s on 16 vCPUs (Intel Xeon).", "rev-vdW-DF2 single point on a slab in our DFT code, with a search for lower electronic states (138 atoms): 489 s on 32 vCPUs (AMD EPYC).", "rev-vdW-DF2 force constants of an adsorbate by finite differences in our DFT code, 4 runs (138 atoms): 3,469 to 7,858 s each on 16 vCPUs (Intel Xeon)."]}